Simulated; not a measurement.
{"formula": "Ni2P2O7", "space_group": "C2/m", "property": "surface energy and band edges", "of": {"face": "(1 1 0)", "termination": "2 O, with Ni at 0.34 Å beneath it as cut"}, "method": {"name": "r²SCAN+U (U = 2.4 eV on Ni) on a slab, with HSE06 for the band edges that are marked so", "program": "dft", "known_error": "Magnets with a gap are untested, and on ten faces of other crystals ionisation energies were on average 0.8 eV too low in r²SCAN and 0.4 eV off in HSE06, and up to 1.7 and 1.1 too low. No slab in those tests had a U."}, "notes": ["The slab was started in the crystal's magnetic order, and no other was tried at the face.", "The band edges are the crystal's own, and leave out the face's states in the gap.", "The moments are sizes, for each element's outermost atoms, however deep those lie. Each is within a sphere whose radius is about 0.4 of its atom's shortest bond, so a change in that bond at the face changes the value by that alone.", "The cut breaks 17.3 Ni–O (2.03 to 2.21 Å) bonds per nm², for the two new faces together.", "With a U, the d or f electrons at a face may have several states, and no other was sought.", "The slab is bare and stoichiometric. A learned potential (PET-OMat) chose its cut and starting positions, from which r²SCAN+U relaxed it, with its middle held. A reconstruction may have been missed.", "The remaining notes are on the crystal's structure and ground state.", "A real form can lie above another if it is made at high pressure or temperature. DFT can also misrank two forms, as r²SCAN puts rutile above anatase, and hcp Co above bcc.", "In our tests on oxides of divalent Mn or Ni, the gap in r²SCAN with a U was mostly too narrow, by up to 1.8 eV.", "r²SCAN+U can choose the wrong magnetic order, or give one to a crystal that really has none."], "values": {"surface_energy_J_per_m2": 0.61, "ionisation_energy_eV": 7.8, "electron_affinity_eV": 3.75, "ionisation_energy_hse06_eV": 8.51, "electron_affinity_hse06_eV": 3.23, "gap_at_face_eV": 3.35, "filled_surface_states_above_valence_top_eV": 0.24, "empty_surface_states_below_conduction_bottom_eV": 0.46, "tensile_surface_stress_averaged_over_directions_N_per_m": 2.4, "outer_atoms_move_out_from_slab_middle_A": {"O": {"least": -0.18, "greatest": 0.12}}, "moment_within_spheres_of_topmost_atoms_μB": {"Ni": 1.69}, "their_moment_within_spheres_in_the_crystal_μB": {"Ni": 1.74}}, "structure": {"cell": {"a": 6.434, "b": 8.254, "c": 4.472, "beta": 102.87}, "sites": [["Ni", "4g", 0, 0.3135, 0], ["P", "4i", 0.2206, 0, 0.4079], ["O", "2c", 0, 0, 0.5], ["O", "4i", 0.3796, 0, 0.7171], ["O", "8j", 0.2298, 0.154, 0.2234]], "relaxed_in": "r²SCAN+U (U = 2.4 eV on Ni)", "starting_structure": "a calculated one from the Materials Project", "slab": {"atoms": 110, "thickness_A": 25.0, "surface_cell": {"a": 4.47, "b": 10.47, "gamma": 97.9}}}, "ground_state": {"method": "r²SCAN+U", "program": "dft", "energy_above_hull_meV_per_atom": 10, "magnetic_order": "antiferromagnetic"}, "notes_on_the_results": {"notes": ["The remaining notes are on the crystal's structure and ground state.", "The crystal lies 10 meV per atom above another structure of this formula, a measured one (COD 1007247) in space group P2_1/c."]}, "run_times": {"this_property": ["The learned potential PET-OMat, first guess at the structure, which DFT may not use (22 atoms): 9 s on 4 vCPUs (AMD EPYC).", "The learned potential PET-OMat, screening and relaxations of candidate slabs, 4 runs: from 2.5 min (at most 96 atoms, 1 face) to 11 min (at most 200 atoms, 6 faces) on 16 vCPUs (Intel Xeon), summing to 24 min.", "r²SCAN+U relaxation in a fixed cell (66 atoms, 8 k-points, spin-polarised, cell with vacuum, 4 steps): 74 s on 16 vCPUs (Intel Xeon).", "r²SCAN+U single point (66 atoms, 10 k-points, spin-polarised, cell with vacuum): 4 s on one H100 GPU.", "r²SCAN+U single point (22 atoms, 50 k-points, spin-polarised): 28 s on 4 vCPUs (AMD EPYC 7R32).", "r²SCAN+U relaxation in a fixed cell, 7 runs (spin-polarised, cell with vacuum): from 59 s (44 atoms, 12 k-points, 5 steps) to 3.3 min (110 atoms, 8 k-points, 5 steps) on 16 vCPUs (Intel Xeon), summing to 14 min.", "r²SCAN+U single point, 12 runs (spin-polarised): from 11 s (22 atoms, 63 k-points) to 3.3 min (110 atoms, 9 k-points, cell with vacuum) on 16 vCPUs, summing to 15 min.", "r²SCAN+U single point (22 atoms, 60 k-points, spin-polarised): 33 s on 4 vCPUs (Intel Xeon Platinum 8259CL).", "r²SCAN+U single point with band energies, 4 runs (spin-polarised, cell with vacuum): from 3.7 min (66 atoms, 20 k-points, bands at 35 k-points) to 4.3 min (110 atoms, 9 k-points, bands at 17 k-points) on 16 vCPUs (Intel Xeon), summing to 16 min.", "r²SCAN+U single point with band energies, 2 runs (22 atoms, bands at 1 k-point, spin-polarised): 23 s (24 k-points) and 29 s (45 k-points) on 4 vCPUs (Intel Xeon).", "HSE06 single point with band energies (22 atoms, 24 k-points, bands at 5 k-points, spin-polarised): 40 s on 16 vCPUs (AMD EPYC).", "HSE06 single point, 4 runs (spin-polarised, cell with vacuum): from 88 s (44 atoms, 6 k-points) to 7.8 min (66 atoms, 6 k-points) on 16 vCPUs (Intel Xeon), summing to 18 min.", "Together these used 24 vCPU-hours and 4 s of an H100.", "These runs were for 4 cuts of its faces together."]}}